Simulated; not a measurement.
{"property": "capture of carriers at a defect's level", "host": "α-quartz SiO₂", "formula": "SiO2", "space_group": "P3_221", "defect": "an interstitial Ag", "symbol": "Ag_i", "level": "(+1/0)", "series": ["Capture at the levels of Ag_i in α-quartz SiO₂", "Capture at the (+1/0) level of Ag_i in α-quartz SiO₂, alone and with a neighbouring defect", "Capture at the (+1/0) level of interstitials in α-quartz SiO₂", "Capture at the (+1/0) level of interstitial Ag, in several hosts"], "method": "Every value is calculated by DFT, and not measured, in our plane-wave PAW DFT code. Each is under its method's name: the screened hybrid HSE06; DD-r²SCAN, which is r²SCAN with a share of 1/ε∞ = 0.417 of unscreened exact exchange; the middle-range hybrid HISS; or plain r²SCAN, whose gap is too narrow. The cell has 144 sites, on r²SCAN's lattice, with one mean-value k-point and smooth cutoffs centred on 510 eV (HSE06 and HISS) and 540 eV (DD-r²SCAN and r²SCAN). Each charge's start came from a search of many sites, shapes and spins in r²SCAN and HSE06. HSE06 relaxed those starts. To find two states that a downhill path joins, one charge's structure is then given the other charge and relaxed. Each method relaxed both states at those spins, and followed each along the line through the minima, with closed shells kept unpolarised. Lower electronic states were searched for at both minima's structures, and not at the other points. The points take a looser SCF tolerance than the default, which moved a test's energy by under 0.2 meV. Where the carrier leaves its orbital on the defect, the difference of the two curves is extended as a straight line. Levels have Kumagai and Oba's correction (Phys. Rev. B 89, 195205), and count from that method's own band edges. The ions beyond the cell are added, as a second vibration that a point charge displaces, to the relaxation energies, Huang–Rhys factors, light, barriers and cross-sections. Cross-sections follow Alkauskas, Yan and Van de Walle (Phys. Rev. B 90, 075202), on each method's anharmonic curves. All take HSE06's electron–phonon coupling with the bands within 26 meV of the edge, uncorrected for the cell's charge, and a point charge's Sommerfeld factor at HSE06's harmonic mean mass. That analysis is by our own code. There is no spin–orbit coupling, dispersion term, vibrational entropy or narrowing of the gap by vibrations.", "lab_check": {"result": "This kind missed most of the marks that were set before it was compared with measurements. Only its levels passed. The figures are HSE06's, mostly for Si, Ge and GaN, and no gate oxide or silicon nitride was checked.", "levels": "Passed in HSE06 and DD-r²SCAN, and missed in the other two. 55 of 57 were found, and missed by 0.13 eV on average (10% of the gap), and by up to 0.67. DD-r²SCAN's missed by 0.13, HISS's by 0.18 and r²SCAN's by 0.28. Differences within a host missed by 0.14 eV, which is 90% of their mean size, though those over 0.2 eV had the right sign in 93% of pairs. The only three in oxides (Ga₂O₃ and ZnO) were all about 0.4 eV too shallow (34 to 71% of their depth). HSE06's gaps of GaN and AlN are 8% too narrow, and the other hybrids' 5 to 16% too wide. Oxides' gaps may be further off.", "relaxation_energies": "Missed. 20 were too large by 0.17 eV on average (53% of the measured mean), as an offset and not a factor, and the other hybrids' were larger still. In GaN about 0.07 eV of that comes from how the measured ones are defined. Changes within a host were good to 28%, and those over 0.1 eV had the right sign in 96% of pairs. Ten phonon energies were 37% too low, largely as they leave out the ions beyond the cell.", "light": "Missed. All 16 energies were too low, by 0.45 eV on average (17%; DD-r²SCAN's missed by 12% and HISS's by 11%) and by up to 1.3 in ZnO, though changes over 0.2 eV within a host all had the right sign. Ten widths in GaN were within 11% on average, but their order was unreliable.", "cross_sections": "Missed badly. 30 of 44 got a value. The 16 that release under three times their relaxation energy were off by a median factor of 10, and by up to 10⁵. The other 14 were off by a median factor of about 6,000, and by up to 10¹⁰ or more, nearly all too low, as were all 7 at attractive centres.", "barriers": "Missed. The cross-sections' own had a value for only 11, which missed by 0.02 eV on average, or as much as their size. Of the 16 classical barriers on the curves, 8 were under 0.1 eV, and the rest were 0.12 to 2.3 eV. So a high barrier or a small cross-section here doesn't show that the real capture is slow."}, "known_error": "A random sample, of 69 levels of 25 defects, was repeated in HSE06 in a cell about twice as large, at one k-point. In gaps over 2 eV the levels moved by 0.3% of the gap on average, the relaxation energies by 1.5% of their mean and the barriers by 5% of theirs. In narrower gaps those were 1.3%, 7% and 27%, the last mostly in a few cases. Cross-sections typically moved under twofold, but at worst by over 10⁵ (in Ge). By the later, fuller set of those repeats, about one in nine distances between the minima, and one in seven Huang–Rhys factors, moved by 10% or more. Searching 26 crossings in all coordinates changed their barriers by about 20% of their mean, and lowered 5 by over 0.1 eV. In a small cell, VASP's HSE06 repeated 172 sums of the two relaxation energies to 0.3% of their mean in the wider gaps, and to 0.5% in the narrower. In one more it ended in another electronic state, and was 55% higher. A barrier that rests on an extended curve is rough. Searching 47 defects again, with three times the random moves, found a state that was over 0.1 eV lower at 5 of their 154 stable charges (3%), all in oxides.", "definitions": "Q is the mass-weighted distance along the straight line from the higher charge's minimum (x = 0) to the lower's (x = 1). A charge's relaxation energy is its energy at the other's structure above its own minimum. Its phonon energy is from the cell's curvature along Q about that minimum, and its Huang–Rhys factor counts the phonons in its relaxation. A barrier on the curves is the least classical energy at which the two states meet, with the carrier at its band's edge. Tunnelling or a crossing off the line can make a real activation energy far lower, and a repulsive centre's field adds to it. Marcus's is (released − λ)²/4λ, for the mean relaxation energy λ, where the two are within twofold. A capture is inverted if it releases more than the final charge's relaxation energy. Light's energies are vertical ones, between the level and that band's edge. They're given where they lie in the gap and both charges keep the carrier on the defect, and don't show that it glows. A width is at half height, for a Gaussian. It takes one vibration along the line for all those in the cell, and so is narrower than they would give wherever soft and stiff ones both take part. A cross-section is for direct capture by many phonons alone, into one final structure, and is the coefficient over √(3kT/m), with the density-of-states mass. It leaves out capture through excited or hydrogen-like states, other vibrations, Auger capture and light, so a real one can be far larger. The carrier is taken to be in its band, though many oxides trap holes by themselves. A host's atom between the sites, with an empty site beside it, has sometimes just swung aside by about 1 Å, with its bonds whole. A small v is a vacancy.", "notes_with_values_in_HSE06_unless_they_name_another_method": ["Some of these results are doubtful; see the notes after them."], "band_gap_eV": {"HSE06": 7.82, "DD-r²SCAN": 10.58, "HISS": 8.97, "r²SCAN": 6.61}, "level_above_valence_band_eV": {"HSE06": 6.18, "DD-r²SCAN": 8.12, "HISS": 7.15, "r²SCAN": 5.18}, "distance_between_the_minima_u½Å": {"HSE06": 11.71, "DD-r²SCAN": 11.52, "HISS": 11.43, "r²SCAN": 11.86}, "longest_move_of_an_atom_Å": {"HSE06": 0.95, "DD-r²SCAN": 0.91, "HISS": 0.91, "r²SCAN": 0.97}, "part_of_each_relaxation_energy_from_ions_beyond_the_cell_eV": 0.33, "states": [{"charge": 1, "net_spin_μB": 0, "structure_in_HSE06": "One Ag lies between the sites, with 6 O at 2.22 to 2.62 Å.", "relaxation_energy_eV": {"HSE06": 2.35, "DD-r²SCAN": 2.64, "HISS": 2.59, "r²SCAN": 2.27}, "phonon_energy_meV": {"HSE06": 13, "DD-r²SCAN": 14, "HISS": 14, "r²SCAN": 13}, "Huang_Rhys_factor": {"HSE06": 150.0, "DD-r²SCAN": 160.0, "HISS": 160.0, "r²SCAN": 150.0}}, {"charge": 0, "net_spin_μB": 1, "structure_in_HSE06": "One Ag lies between the sites, with 6 O at 2.36 to 2.98 Å and 4 Si at 2.46 to 3.03 Å.", "relaxation_is_a_rough_one_from_an_extended_curve_in": "HSE06 and r²SCAN", "relaxation_energy_eV": {"HSE06": 1.27, "DD-r²SCAN": 1.39, "HISS": 1.32, "r²SCAN": 1.25}, "phonon_energy_meV": {"HSE06": 12, "DD-r²SCAN": 13, "HISS": 13, "r²SCAN": 12}, "Huang_Rhys_factor": {"HSE06": 78.0, "DD-r²SCAN": 82.0, "HISS": 79.0, "r²SCAN": 78.0}}], "electron_capture": {"reaction": "Ag_i(+1) + e⁻ → Ag_i(0)", "centre": "attractive", "energy_released_eV": {"HSE06": 1.64, "DD-r²SCAN": 2.46, "HISS": 1.82, "r²SCAN": 1.43}, "barrier_rests_on_an_extended_curve_in": "HSE06, DD-r²SCAN, HISS and r²SCAN", "barrier_on_the_curves_eV": {"HSE06": 0.07, "r²SCAN": 0.01}, "Marcus's_barrier_eV": {"HSE06": 0.0, "DD-r²SCAN": 0.02, "HISS": 0.0, "r²SCAN": 0.02}, "emitted_light_eV": {"DD-r²SCAN": 1.07, "HISS": 0.5}, "its_width_at_0_K_eV": {"DD-r²SCAN": 0.49}, "absorbed_light_that_frees_the_carrier_eV": {"HSE06": 3.99, "DD-r²SCAN": 5.1, "HISS": 4.41, "r²SCAN": 3.69}, "doubts_on_the_cross_section": "A value over 8.7e-14 cm² passes what s-wave scattering allows at 300 K, so it only shows that the capture is very fast.", "direct_multiphonon_cross_section_at_300_K_cm²": {"HSE06": 8.3e-12, "DD-r²SCAN": 1.4e-14, "HISS": 3.3e-12, "r²SCAN": 2.3e-11}, "its_range_among_the_hybrids_in_decades": 2.8, "in_HSE06": {"coupling_eV_per_u½Å": 0.073, "coupling_taken_at": "Ag_i(0)", "Sommerfeld_factor_at_300_K": 25.0, "coefficient_at_300_K_cm³_per_s": 0.00014, "cross_section_cm²": {"150 K": 1.5e-11, "450 K": 6.1e-12}, "its_activation_energy_near_300_K_eV": -0.02}}, "hole_capture": {"reaction": "Ag_i(0) + h⁺ → Ag_i(+1)", "centre": "neutral", "energy_released_eV": {"HSE06": 6.18, "DD-r²SCAN": 8.12, "HISS": 7.15, "r²SCAN": 5.18}, "barrier_on_the_curves_eV": {"HSE06": "over 2.5", "DD-r²SCAN": "over 2.5", "HISS": "over 2.5"}, "Marcus's_barrier_eV": {"HSE06": "over 2.5", "DD-r²SCAN": "over 2.5", "HISS": "over 2.5", "r²SCAN": 1.67}, "emitted_light_eV": {"HSE06": 3.83, "DD-r²SCAN": 5.48, "HISS": 4.57, "r²SCAN": 2.91}, "its_width_at_0_K_eV": {"HSE06": 0.57, "DD-r²SCAN": 0.59, "HISS": 0.59, "r²SCAN": 0.56}, "absorbed_light_that_frees_the_carrier_eV": {"DD-r²SCAN": 9.51, "HISS": 8.48}, "direct_multiphonon_cross_section_at_300_K_cm²": {"HSE06": "under 1e-24", "DD-r²SCAN": "under 1e-24", "HISS": "under 1e-24", "r²SCAN": "under 1e-24"}, "in_HSE06": {"coupling_eV_per_u½Å": 0.015, "coupling_taken_at": "Ag_i(0)", "Sommerfeld_factor_at_300_K": 1.0}}, "agreement_between_methods": {"the_level_lies": {"in the gap's upper half": "HSE06, DD-r²SCAN, HISS and r²SCAN"}, "the_lower_barrier_on_the_curves_is": {"the electron's": "HSE06, DD-r²SCAN, HISS and r²SCAN"}, "the_electron's_capture_is": {"inverted": "HSE06, DD-r²SCAN, HISS and r²SCAN"}, "the_hole's_capture_is": {"inverted": "HSE06, DD-r²SCAN, HISS and r²SCAN"}, "range_of_λ_among_the_hybrids_as_percent_of_its_mean": 11}, "atoms_in_HSE06": {"orbital_that_takes_the_carrier": "By Löwdin's projections at x = 0.5 and one k-point, which can make like atoms differ, it has 52% on Ag1 (mostly s), 8% on Si1 (mostly p), 8% on O1 (mostly p) and 6% on O4 (mostly p), and 2% on the half of the atoms that is furthest from the defect.", "bonds_and_near_distances_that_change_most_Å_from_+1_to_0": ["O3–Ag1 2.526 → 3.382", "Si1–Ag1 2.888 → 2.461", "O5–Ag1 2.605 → 2.979", "O1–Ag1 2.221 → 2.584", "O6–Ag1 2.617 → 2.357", "O2–Ag1 2.223 → 2.361"], "columns": "atom | place at x = 0, in Å from the defect's middle | move to x = 1, in Å | moments at x = 0 and 1, in μB | Bader charges likewise", "nearest_atoms": ["Ag1 | 0.00 0.00 0.00 | 0.31 -0.10 0.90 | 0.00 0.34 | 0.71 0.23", "O1 | 1.97 1.01 -0.20 | 0.01 0.22 -0.35 | 0.00 0.14 | -1.64 -1.65", "O2 | -1.86 -1.19 0.24 | 0.20 -0.02 -0.01 | 0.00 0.01 | -1.64 -1.66", "O3 | -1.63 0.34 -1.90 | 0.15 -0.04 -0.05 | 0.00 0.01 | -1.66 -1.68", "O4 | 0.52 1.57 1.93 | 0.06 0.48 0.38 | 0.00 0.13 | -1.66 -1.65", "O5 | 1.71 -1.30 -1.47 | -0.13 0.04 -0.07 | 0.00 0.01 | -1.67 -1.68", "O6 | 0.27 -2.12 1.50 | 0.02 -0.24 0.04 | 0.00 0.01 | -1.67 -1.66", "Si1 | 1.67 2.17 0.93 | -0.15 -0.12 -0.06 | 0.00 0.17 | 3.35 3.10"]}, "curves_in_HSE06": {"columns": "x | Q in u½Å | the cell's energy in eV above its own minimum, of Ag_i(+1) | of Ag_i(0). Brackets mark a point that the curve leaves out, as one charge's electrons are changing their state there or before it, and a dash one that wasn't obtained.", "points": ["-0.74 | -8.69 | 2.645 | (3.814)", "-0.58 | -6.79 | 1.444 | (2.596)", "-0.41 | -4.82 | 0.644 | (1.763)", "-0.23 | -2.71 | 0.181 | (1.238)", "0.00 | 0.00 | 0.000 | (0.903)", "0.12 | 1.46 | 0.042 | 0.798", "0.25 | 2.93 | 0.157 | 0.700", "0.38 | 4.39 | 0.333 | 0.583", "0.50 | 5.86 | 0.563 | 0.440", "0.62 | 7.32 | 0.845 | 0.284", "0.75 | 8.78 | 1.180 | 0.140", "0.88 | 10.25 | 1.571 | 0.038", "1.00 | 11.71 | 2.018 | 0.000", "1.24 | 14.58 | 3.053 | 0.167", "1.46 | 17.08 | 4.128 | 0.610", "1.69 | 19.77 | 5.464 | 1.399", "1.93 | 22.64 | 7.121 | 2.601"]}, "host_crystal": {"primitive_cell_Å": ["4.9192 0.0000 0.0000", "-2.4596 4.2602 0.0000", "0.0000 0.0000 5.4160"], "supercell_matrix": [[-2, 1, 0], [-2, -3, 0], [2, 1, 2]], "nearest_image_Å": 13, "means_over_directions_in_r²SCAN": {"optical_permittivity": 2.4, "static_permittivity": 4.5, "mean_longitudinal_optical_phonon_meV": 124}, "masses_of_one_band_and_valley_in_HSE06": {"electron": {"density_of_states": 0.49, "harmonic_mean": 0.49}, "hole": {"density_of_states": 4.2, "harmonic_mean": 3.0}}}, "notes_on_the_results": {"notes_with_values_in_HSE06_unless_they_name_another_method": ["Ag_i(0) is never the lowest charge (a negative U), by at least 0.58 eV: +1 and -1 are equal at 5.60 eV from the valence band's edge.", "In HSE06, DD-r²SCAN, HISS and r²SCAN an atom moves by over 0.6 Å, so one straight vibration describes the change only roughly.", "A level that involves a strongly relaxed state can depend on the cell. "]}, "run_times": ["HSE06 relaxation and search for lower electronic states in our DFT code, 3 runs (145 atoms): 25 to 29 s each on one H200.", "HSE06 in our DFT code: both charges' relaxations, the points of both curves, and the searches for lower electronic states (145 atoms): 171 s on one H200.", "HSE06 relaxation of the perfect supercell, and band edges in the primitive cell, in our DFT code (144 atoms): 15 s on one H200.", "HSE06 electron–phonon couplings with the band edges in our DFT code (145 atoms): 111 s on one H200.", "DD-r²SCAN in our DFT code: both charges' relaxations, the points of both curves, and the searches for lower electronic states (145 atoms): 236 s on one H200.", "DD-r²SCAN relaxation of the perfect supercell, and band edges in the primitive cell, in our DFT code (144 atoms): 14 s on one H200.", "HISS in our DFT code: both charges' relaxations, the points of both curves, and the searches for lower electronic states (145 atoms): 206 s on one H200.", "HISS relaxation of the perfect supercell, and band edges in the primitive cell, in our DFT code (144 atoms): 24 s on one H200.", "r²SCAN in our DFT code: both charges' relaxations, the points of both curves, and the searches for lower electronic states (145 atoms): 603 s on 32 vCPUs (AMD EPYC).", "r²SCAN relaxation of the perfect supercell, and band edges in the primitive cell, in our DFT code (144 atoms): 10 s on 32 vCPUs (AMD EPYC)."]}